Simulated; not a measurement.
{"material": "HfO2 with Yb on 6.25% of the cation sites and compensating vacancies on 1.56% of the O sites, stress-free", "series": ["HfO2 with 2 X on cation sites and 1 anion vacancy, in a cell of 32 formula units, stress-free: the element X changes", "Fluorite oxides with 2 Yb on cation sites and 1 anion vacancy, in a cell of 32 formula units, stress-free: the host changes", "HfO2 with 2n Yb on cation sites and n anion vacancies, in a cell of 32 formula units, stress-free: the number n changes"], "method": "Plane-wave PAW DFT in our DFT code, with static nuclei, in a neutral periodic cell of 32 formula units, Hf30Yb2O63. Structures were searched with the learned potential PET-MAD, which also proposed the steps, and relaxed on r²SCAN+rVV10's forces at the k-point (¼, ¼, ¼). Values in r²SCAN, PBEsol and LDA are each relaxed again in that functional, on its own lattice, and HSE06's are single points on the r²SCAN+rVV10 structures. Energies, gaps and charges are taken on four k-points that include Γ, after a search for lower electronic states, which also tries spin in the main method, and in the others if the gap is narrow. A gap is between the last filled and the first empty level there, a defect's included. The smooth cutoff is centred at 570 eV, or 510 eV in HSE06. The cell's edges are free and its angles held, but for the monoclinic phase's own. The polar phase's long axis is a, its polar and spacer layers alternate along b, and its polar axis is c. Space groups are those of the pure oxides. Each phase was tested for a plateau by relaxing its atoms further, towards 0.001 eV/Å, and then its cell if they moved, and any fall of over 0.5 meV per formula unit was kept. The cations are in one fixed quasi-random arrangement. The 4f shell of Yb is held in the core. Coordinations are Hoppe's effective ones, with their weighted bond lengths. PET-MAD tried each compensating vacancy or guest anion on each site in turn, separately in each stress-free phase. The search for the tetragonal phase leans against forms in which Hf and Zr lose their eighth bond, and of two searches for a sevenfold phase, one that keeps it whole is preferred to one that half collapses. Two cells' levels are lined up by the mean electrostatic potential at their O atoms. There is no vibrational, surface or interface energy.", "known_errors": ["The checks against measurements give mean differences, for r²SCAN+rVV10 unless another method is named. Our marks were set beforehand. A value's is in brackets, and changes between compositions or stresses have to be within 50% of their size, with 80% going the right way.", "The polar phase's lattice constants, against measured ones of HfO2 with Ce, Y or Zr and of ZrO2: 0.6% off on 16 values (mark 1%). This met our marks.", "The HSE06 gap, against a film of Hf0.5Zr0.5O2: 6% too high on 1 value (mark 10%). This met our marks.", "The tetragonal phase's energy over the monoclinic's at 0 K, against the heats of that change in hot HfO2 and ZrO2: 28% too high on 2 values (mark 30%); the change is 98% off. This missed our marks.", "Whether the dopants with which one lab found a high remanent polarisation (Y, La, Sr, Ba, Nd, Sm and Er) favour polar over monoclinic HfO2, at 6.25%, more than those with a low one (Al, Ga, In, Mg, Co and Ni): 42 of 42 pairs go the right way. This met our marks. The order within either group wasn't tested.", "Which way HfO2's phases move with more Y, Sr, Ba, Mg or Ce, against experiment: 5 of 6 go the right way. This met our marks. The wrong one is Mg's.", "Other dopants weren't checked, nor the effects of vacancies or strain.", "VASP's r²SCAN+rVV10 differs by 6% on 23 energies (of 36 meV per formula unit on average).", "In undoped crystals, on 33 energies (of 47 meV per formula unit on average), the differences from the RPA are 6% for r²SCAN+rVV10, 33% for r²SCAN, 13% for PBEsol, 35% for LDA and 50% for HSE06.", "A doped cell's stress-free phases are searched twice, the second time harder. So a lower form may remain.", "Another quasi-random arrangement of the dopants changed 84 energies between phases by 24% on average, and 28 meV per formula unit at most."], "doubts": ["Some of these results are doubtful; see the notes after them."], "energy_over_the_polar_phase_meV_per_formula_unit": {"monoclinic (P2₁/c)": {"r²SCAN+rVV10": -37.3, "r²SCAN": -54.0, "PBEsol": -53.1, "LDA": -42.1, "HSE06": -62.1, "methods_agree_on_the_sign": "yes"}, "antipolar orthorhombic (Pbca)": {"r²SCAN+rVV10": -15.1, "r²SCAN": -11.7, "PBEsol": -12.5, "LDA": -14.2, "HSE06": -9.2, "methods_agree_on_the_sign": "yes"}, "tetragonal (P4₂/nmc)": {"r²SCAN+rVV10": 43.0, "r²SCAN": 45.3, "PBEsol": 40.2, "LDA": 28.8, "HSE06": 41.4, "methods_agree_on_the_sign": "yes"}, "non-polar orthorhombic (Pbcn)": {"r²SCAN+rVV10": 87.9, "r²SCAN": 47.9, "PBEsol": 83.5, "HSE06": 30.0, "methods_agree_on_the_sign": "yes among these, but there is no value in LDA"}}, "lowest_of_these": {"r²SCAN+rVV10": "monoclinic", "r²SCAN": "monoclinic", "PBEsol": "monoclinic", "LDA": "monoclinic", "HSE06": "monoclinic"}, "r²SCAN+rVV10_over_the_polar_phase_in_two_other_quasi_random_arrangements_searched_once_meV_per_formula_unit": [{"monoclinic": -41.9, "antipolar": -19.4, "tetragonal": 38.0, "Pbcn": 76.0}, {"monoclinic": -37.7, "antipolar": -16.7, "tetragonal": 40.2, "Pbcn": 82.4}], "changes": {"from": "HfO2, stress-free", "the monoclinic (P2₁/c) phase's energy over the polar phase's, in meV per formula unit": {"r²SCAN+rVV10": 6.9, "r²SCAN": 7.7, "PBEsol": 7.7, "LDA": 7.5, "HSE06": 7.2, "methods_agree_on_the_sign": "yes"}, "the antipolar orthorhombic (Pbca) phase's energy over the polar phase's, in meV per formula unit": {"r²SCAN+rVV10": 4.7, "r²SCAN": 4.3, "PBEsol": 4.2, "LDA": 4.4, "HSE06": 4.2, "methods_agree_on_the_sign": "yes"}, "the tetragonal (P4₂/nmc) phase's energy over the polar phase's, in meV per formula unit": {"r²SCAN+rVV10": -38.3, "r²SCAN": -37.4, "PBEsol": -35.1, "LDA": -39.5, "HSE06": -35.8, "methods_agree_on_the_sign": "yes"}, "the non-polar orthorhombic (Pbcn) phase's energy over the polar phase's, in meV per formula unit": {"r²SCAN+rVV10": 22.0, "r²SCAN": 27.5, "PBEsol": 20.9, "HSE06": 34.1, "methods_agree_on_the_sign": "yes among these, but there is no value in LDA"}, "the polar phase's gap, in eV": {"r²SCAN+rVV10": -1.16, "r²SCAN": -1.07, "PBEsol": -0.96, "LDA": -0.99, "HSE06": -1.19, "methods_agree_on_the_sign": "yes"}, "the polar phase's last filled and first empty levels, in eV": {"HSE06": [0.02, -1.18]}}, "phases": {"polar orthorhombic (Pca2₁)": {"search": "PET-MAD relaxed 91 starts, of which 91 kept this phase, and r²SCAN+rVV10 refined 18.", "r²SCAN+rVV10": {"a_b_c_A": [5.24, 5.03, 5.069], "volume_per_cation_site_A3": 33.4, "by_element": {"Yb": {"coordination": 6.3, "bond_A": 2.226, "bader_charge_e": 2.2}, "Hf": {"coordination": 6.7, "bond_A": 2.129, "bader_charge_e": 2.73}, "O": {"coordination": 3.4, "bond_A": 2.132, "bader_charge_e": -1.37}}, "mean_anion_shifts_from_fluorite_A": {"tetragonal_along_a": 0.342, "polar_along_c": 0.273, "antipolar_along_c": 0.273}, "rms_shift_from_the_pure_phase_A": 0.09}, "r²SCAN": {"a_b_c_A": [5.256, 5.042, 5.084]}, "PBEsol": {"a_b_c_A": [5.237, 5.03, 5.067]}, "LDA": {"a_b_c_A": [5.19, 4.989, 5.022]}, "gap_eV": {"r²SCAN+rVV10": 3.82, "r²SCAN": 3.91, "PBEsol": 3.42, "LDA": 3.38, "HSE06": 4.95}, "lowest_sites_found": [{"what": "anion vacancy", "bonded_sites": ["Hf", "Hf", "Yb"], "nearest_dopant_A": 2.0}]}, "monoclinic (P2₁/c)": {"search": "PET-MAD relaxed 91 starts, of which 91 kept this phase, and r²SCAN+rVV10 refined 15.", "r²SCAN+rVV10": {"a_b_c_A": [5.273, 5.109, 5.194], "angles_deg": [90.0, 90.0, 99.2], "volume_per_cation_site_A3": 34.53, "by_element": {"Yb": {"coordination": 6.3, "bond_A": 2.209, "bader_charge_e": 2.19}, "Hf": {"coordination": 6.7, "bond_A": 2.125, "bader_charge_e": 2.72}, "O": {"coordination": 3.4, "bond_A": 2.129, "bader_charge_e": -1.36}}}, "r²SCAN": {"a_b_c_A": [5.304, 5.132, 5.193], "angles_deg": [90.0, 90.0, 99.4]}, "PBEsol": {"a_b_c_A": [5.282, 5.114, 5.188], "angles_deg": [90.0, 90.0, 99.6]}, "LDA": {"a_b_c_A": [5.228, 5.067, 5.151], "angles_deg": [90.0, 90.0, 99.5]}, "gap_eV": {"r²SCAN+rVV10": 4.0, "r²SCAN": 4.08, "PBEsol": 3.58, "LDA": 3.52, "HSE06": 5.14}, "last_filled_and_first_empty_levels'_shifts_from_the_polar_phase_eV": {"HSE06": [0.02, 0.21]}, "lowest_sites_found": [{"what": "anion vacancy", "bonded_sites": ["Hf", "Hf", "Yb"], "nearest_dopant_A": 2.1}]}, "antipolar orthorhombic (Pbca)": {"search": "PET-MAD relaxed 91 starts, of which 91 kept this phase, and r²SCAN+rVV10 refined 14.", "r²SCAN+rVV10": {"a_b_c_A": [5.23, 5.004, 5.073], "volume_per_cation_site_A3": 33.19, "by_element": {"Yb": {"coordination": 6.4, "bond_A": 2.225, "bader_charge_e": 2.2}, "Hf": {"coordination": 6.8, "bond_A": 2.131, "bader_charge_e": 2.73}, "O": {"coordination": 3.4, "bond_A": 2.134, "bader_charge_e": -1.37}}}, "r²SCAN": {"a_b_c_A": [5.24, 5.019, 5.088]}, "PBEsol": {"a_b_c_A": [5.228, 5.004, 5.071]}, "LDA": {"a_b_c_A": [5.185, 4.961, 5.026]}, "gap_eV": {"r²SCAN+rVV10": 3.92, "r²SCAN": 4.02, "PBEsol": 3.52, "LDA": 3.47, "HSE06": 5.05}, "last_filled_and_first_empty_levels'_shifts_from_the_polar_phase_eV": {"HSE06": [-0.1, 0.0]}, "lowest_sites_found": [{"what": "anion vacancy", "bonded_sites": ["Hf", "Hf", "Yb"], "nearest_dopant_A": 2.0}]}, "tetragonal (P4₂/nmc)": {"search": "PET-MAD relaxed 107 starts, of which 107 kept this phase, and r²SCAN+rVV10 refined 18.", "r²SCAN+rVV10": {"a_b_c_A": [5.15, 5.061, 5.066], "volume_per_cation_site_A3": 33.01, "by_element": {"Yb": {"coordination": 7.6, "bond_A": 2.29, "bader_charge_e": 2.24}, "Hf": {"coordination": 6.7, "bond_A": 2.142, "bader_charge_e": 2.74}, "O": {"coordination": 3.4, "bond_A": 2.149, "bader_charge_e": -1.37}}, "rms_shift_from_the_pure_phase_A": 0.13, "share_of_Hf_and_Zr_with_eight_bonds_of_those_that_vacancies_allow": 0.99}, "r²SCAN": {"a_b_c_A": [5.182, 5.097, 5.076]}, "PBEsol": {"a_b_c_A": [5.142, 5.058, 5.065]}, "LDA": {"a_b_c_A": [5.08, 5.016, 5.023]}, "gap_eV": {"r²SCAN+rVV10": 4.91, "r²SCAN": 4.94, "PBEsol": 4.35, "LDA": 4.27, "HSE06": 6.04}, "last_filled_and_first_empty_levels'_shifts_from_the_polar_phase_eV": {"HSE06": [-0.09, 1.0]}, "lowest_sites_found": [{"what": "anion vacancy", "bonded_sites": ["Hf", "Hf", "Hf", "Hf"], "nearest_dopant_A": 4.0}]}, "non-polar orthorhombic (Pbcn)": {"search": "PET-MAD relaxed 91 starts, of which 91 kept this phase, and r²SCAN+rVV10 refined 11.", "r²SCAN+rVV10": {"a_b_c_A": [5.618, 4.966, 5.185], "volume_per_cation_site_A3": 36.16, "by_element": {"Yb": {"coordination": 5.4, "bond_A": 2.2, "bader_charge_e": 2.22}, "Hf": {"coordination": 5.8, "bond_A": 2.08, "bader_charge_e": 2.73}, "O": {"coordination": 2.9, "bond_A": 2.085, "bader_charge_e": -1.37}}}, "r²SCAN": {"a_b_c_A": [5.709, 4.939, 5.229]}, "PBEsol": {"a_b_c_A": [5.644, 4.958, 5.19]}, "gap_eV": {"r²SCAN+rVV10": 4.04, "r²SCAN": 4.04, "PBEsol": 3.7, "HSE06": 5.2}, "last_filled_and_first_empty_levels'_shifts_from_the_polar_phase_eV": {"HSE06": [-0.3, -0.04]}, "lowest_sites_found": [{"what": "anion vacancy", "bonded_sites": ["Hf", "Hf", "Yb"], "nearest_dopant_A": 2.0}]}}, "r²SCAN+rVV10_structure_of_the_polar_phase": {"cell_A": [[10.481, 0.0, 0.0], [0.0, 10.059, 0.0], [0.0, 0.0, 10.137]], "fractional_positions": {"Yb": "0.0132 0.0054 0.0020; 0.2314 0.5178 0.2576", "Hf": "0.0160 0.0092 0.4982; 0.9830 0.2436 0.2494; 0.9815 0.2413 0.7501; 0.0167 0.5091 0.0005; 0.0157 0.5091 0.5027; 0.9835 0.7423 0.2494; 0.9826 0.7399 0.7503; 0.2336 0.0123 0.2527; 0.2316 0.0052 0.7460; 0.2595 0.2316 0.9819; 0.2648 0.2408 0.5017; 0.2334 0.5087 0.7496; 0.2656 0.7420 0.9985; 0.2663 0.7442 0.5023; 0.5165 0.0083 0.0027; 0.5174 0.0060 0.5031; 0.5014 0.2356 0.2588; 0.4852 0.2411 0.7511; 0.5140 0.5097 0.9969; 0.5137 0.5120 0.4968; 0.4835 0.7435 0.2489; 0.4840 0.7410 0.7504; 0.7394 0.0071 0.2501; 0.7338 0.0083 0.7518; 0.7665 0.2426 0.0002; 0.7683 0.2420 0.5018; 0.7321 0.5115 0.2492; 0.7320 0.5085 0.7482; 0.7672 0.7385 0.9965; 0.7667 0.7419 0.5003", "O": "0.1418 0.1525 0.1264; 0.1175 0.1488 0.3745; 0.1314 0.1443 0.6223; 0.1210 0.1478 0.8668; 0.0707 0.4055 0.1759; 0.1786 0.4090 0.4426; 0.0639 0.4120 0.6859; 0.1872 0.4113 0.9358; 0.1264 0.6557 0.1222; 0.1148 0.6496 0.3787; 0.1339 0.6445 0.6257; 0.1168 0.6411 0.8734; 0.0683 0.9146 0.1977; 0.1879 0.9165 0.4358; 0.0653 0.9086 0.6782; 0.1881 0.9061 0.9222; 0.3842 0.1385 0.1258; 0.3718 0.1080 0.3747; 0.3846 0.1070 0.6244; 0.3679 0.0986 0.8730; 0.4197 0.3514 0.4083; 0.3157 0.3375 0.6816; 0.4281 0.3407 0.9304; 0.3840 0.6076 0.1234; 0.3714 0.6165 0.3799; 0.3824 0.6037 0.6263; 0.3666 0.6062 0.8739; 0.3204 0.8496 0.1743; 0.4339 0.8442 0.4290; 0.3191 0.8394 0.6793; 0.4376 0.8385 0.9313; 0.6379 0.1434 0.1280; 0.6218 0.1421 0.3802; 0.6346 0.1451 0.6281; 0.6134 0.1443 0.8787; 0.5540 0.4088 0.1760; 0.6753 0.4048 0.4241; 0.5643 0.4080 0.6746; 0.6797 0.4086 0.9269; 0.6317 0.6445 0.1243; 0.6168 0.6457 0.3740; 0.6314 0.6439 0.6229; 0.6176 0.6446 0.8730; 0.5656 0.9157 0.1839; 0.6848 0.9096 0.4306; 0.5661 0.9099 0.6811; 0.6825 0.9117 0.9332; 0.8805 0.1122 0.1301; 0.8680 0.1056 0.3773; 0.8834 0.1047 0.6249; 0.8610 0.1110 0.8721; 0.8135 0.3444 0.1803; 0.9304 0.3422 0.4295; 0.8160 0.3413 0.6782; 0.9346 0.3387 0.9318; 0.8809 0.6041 0.1242; 0.8648 0.6048 0.3739; 0.8814 0.6054 0.6247; 0.8655 0.5980 0.8734; 0.8181 0.8409 0.1759; 0.9329 0.8395 0.4317; 0.8143 0.8392 0.6806; 0.9294 0.8294 0.9251"}}, "notes_on_the_results": {"doubts": ["Of the Hf and Zr that could have eight bonds in the tetragonal cell, fewer keep them in r²SCAN (53%) than in r²SCAN+rVV10 (99%). So that cell has distorted there, and part of the difference between the functionals is one of structure.", "In LDA, the Pbcn phase relaxed to a structure nearer to the polar phase. It ended 0.08 Å rms from the pure polar phase, with 0 atoms over 0.7 Å from its sites, and 5% of the way to another variant of it."]}, "run_times": ["one phase's search with PET-MAD, and its r²SCAN+rVV10 relaxations in our DFT code, 3 runs (95 atoms): 882 to 1,260 s each on 4 vCPUs (AMD EPYC).", "one phase's search with PET-MAD, and its r²SCAN+rVV10 relaxations in our DFT code, 17 runs (95 atoms): 437 to 1,568 s each on 8 vCPUs (AMD EPYC).", "tighter r²SCAN+rVV10 relaxations of the phases in our DFT code, 15 runs (95 atoms): 56 to 195 s each on 8 vCPUs (AMD EPYC, Intel Xeon).", "r²SCAN+rVV10 single points in our DFT code, with a search for lower electronic states and Bader charges (95 atoms): 1,411 s on 16 vCPUs (Intel Xeon).", "the phases, bands and saddle relaxed again in r²SCAN, in our DFT code, with steps from PET-MAD (95 atoms): 3,136 s on 8 vCPUs (AMD EPYC).", "tighter r²SCAN relaxations of the phases in our DFT code (95 atoms): 337 s on 8 vCPUs (AMD EPYC).", "r²SCAN single points in our DFT code, with a search for lower electronic states (95 atoms): 620 s on 16 vCPUs (AMD EPYC).", "the phases, bands and saddle relaxed again in PBEsol, in our DFT code, with steps from PET-MAD (95 atoms): 1,567 s on 8 vCPUs (AMD EPYC).", "tighter PBEsol relaxations of the phases in our DFT code (95 atoms): 245 s on 8 vCPUs (Intel Xeon).", "PBEsol single points in our DFT code, with a search for lower electronic states (95 atoms): 399 s on 16 vCPUs (AMD EPYC).", "the phases, bands and saddle relaxed again in LDA, in our DFT code, with steps from PET-MAD (95 atoms): 2,958 s on 8 vCPUs (AMD EPYC).", "tighter LDA relaxations of the phases in our DFT code (95 atoms): 169 s on 8 vCPUs (AMD EPYC).", "LDA single points in our DFT code, with a search for lower electronic states (95 atoms): 280 s on 16 vCPUs (AMD EPYC).", "HSE06 single points in our DFT code, with a search for lower electronic states (95 atoms): 102 s on one H200.", "r²SCAN+rVV10 single points in our DFT code, with a search for lower electronic states, 3 runs (95 atoms): 154 to 228 s each on 16 vCPUs (AMD EPYC).", "HSE06 single points in our DFT code, with a search for lower electronic states (95 atoms): 99 s on one H100."]}